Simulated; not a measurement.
{"formula": "C4H20I8N2O4Sb2", "space_group": "P2_1/c", "property": "Bader charges", "method": {"name": "r²SCAN+rVV10, with Bader's analysis of the density", "program": "our DFT code", "known_error": "In our tests on over 100 crystals, our DFT code's and VASP's mean charges of an element differed by 0.01 e in the median, and by about 0.3 e at most, in perchlorates, where our DFT code's match a calculation with all the electrons."}, "notes": ["Sites are numbered by element in the order of the structure's list, and are given only where an element's atoms differ by 0.05 e or more.", "A Bader charge is not an oxidation state: in a salt it's usually smaller, and in an alloy it also counts how the atoms share the space.", "Our own script averages the atoms' charges, and gives any maximum of the density on a bond between two like atoms of a non-metal or metalloid to those atoms.", "The values leave out spin–orbit coupling.", "The remaining notes are on the crystal's structure and ground state.", "The gap in r²SCAN+rVV10 is typically 20 to 30% too narrow, by our tests.", "With spin–orbit coupling a gap in r²SCAN+rVV10 is usually too narrow, so it needn't be nearer the real one than the gap without."], "caution": "The crystal's structure or ground state is in some doubt; see the notes after the results.", "values": {"mean_charges_e": {"N": -1.13, "H": 0.38, "Sb": 1.04, "C": 0.27, "O": -1.22, "I": -0.45}, "charges_of_unlike_sites_e": {"H1": 0.1, "H2": 0.09, "H3": 0.52, "H4": 0.51, "H5": 0.08, "H6": 0.09, "H7": 0.59, "H8": 0.59, "H9": 0.58, "H10": 0.62, "I1": -0.42, "I2": -0.43, "I3": -0.46, "I4": -0.48}, "mean_basin_volumes_Å3": {"N": 10.5, "H": 4.1, "Sb": 23.2, "C": 8.2, "O": 20.1, "I": 48.1}}, "structure": {"cell": {"a": 7.239, "b": 12.885, "c": 13.917, "beta": 94.2}, "sites": [["N", "4e", 0.0275, 0.0831, 0.0682], ["H", "4e", 0.0247, 0.03, 0.8279], ["H", "4e", 0.0823, 0.1739, 0.9479], ["H", "4e", 0.107, 0.6126, 0.4306], ["H", "4e", 0.1185, 0.1248, 0.1144], ["H", "4e", 0.1725, 0.5535, 0.6063], ["H", "4e", 0.2357, 0.0677, 0.9721], ["H", "4e", 0.3702, 0.2284, 0.1843], ["H", "4e", 0.3831, 0.1172, 0.2234], ["H", "4e", 0.3805, 0.6865, 0.5], ["H", "4e", 0.4323, 0.6284, 0.4105], ["Sb", "4e", 0.2587, 0.519, 0.0894], ["C", "4e", 0.0287, 0.5273, 0.6009], ["C", "4e", 0.0912, 0.0925, 0.969], ["O", "4e", 0.3461, 0.626, 0.4612], ["O", "4e", 0.3569, 0.156, 0.1642], ["I", "4e", 0.0726, 0.6222, 0.9008], ["I", "4e", 0.1215, 0.6811, 0.2039], ["I", "4e", 0.4042, 0.1519, 0.4389], ["I", "4e", 0.4341, 0.0875, 0.7587]], "relaxed_in": "r²SCAN+rVV10", "starting_structure": "a measured one from the Crystallography Open Database"}, "ground_state": {"method": "r²SCAN+rVV10", "program": "our DFT code", "energy_above_hull_meV_per_atom": 46, "magnetic_order": "none"}, "notes_on_the_results": {"notes": ["The remaining notes are on the crystal's structure and ground state.", "The ground state's band edges weren't searched for again with spin–orbit coupling, so its gap with that may be too wide."]}, "run_times": {"this_property": ["Our DFT code, r²SCAN+rVV10 single point with Bader charges (80 atoms, 45 k-points): 98 s on 16 vCPUs (Intel Xeon)."]}}